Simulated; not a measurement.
{"formula": "BaMgRhIn3", "space_group": "Pmma", "property": "relaxed structure and formation energy", "method": {"name": "r²SCAN", "program": "dft", "known_error": "On alloys and other crystals with few anions or none in our tests, it missed measured formation enthalpies by 0.05 eV per atom and volumes by 1.5% on average. Its competing phases and elements may have used any of our builds. Put on one zero, their energies agreed within 0.13 meV per atom in nine of ten, but about one magnetic run in fifty ended in another state."}, "notes": ["A learned potential took the relaxation's first steps, and DFT finished it. No distortion of lower symmetry was looked for, except any that an order of spins or orbitals brings, so the crystal may be unstable against one.", "The hull is built from a list of measured and predicted phases of these elements, in the same method. Most of those were relaxed by a learned potential and then loosely by DFT, which in a few left the potential's cell as it was.", "In our tests the cohesive energies of 22 transition metals missed by 0.4 eV per atom on average, and a compound carries its elements' errors in proportion.", "The states at the Fermi level are averaged over about 0.1 eV.", "A label such as In1 counts that element's sites, in the structure's order.", "The formation energy is relative to bcc Ba, hcp Mg, fcc Rh and tetragonal In.", "Our list of phases has no other structure of this formula, so none was compared."], "values": {"formation_energy_eV_per_atom": -0.543, "energy_above_hull_meV_per_atom": 42, "cohesive_energy_eV_per_atom": 3.27, "band_gap_eV": 0.0, "states_at_fermi_level_per_eV_per_atom": 0.58, "unenhanced_sommerfeld_coefficient_mJ_per_K2_per_mol_of_atoms": 1.36, "density_g_per_cm3": 6.7, "volume_Å3_per_atom": 25.17, "magnetic_order": "none", "dimensions_of_bonding": 3, "is_polar": false, "nearest_neighbours_Å": {"Mg–Rh": 2.6, "Rh–In": 2.81, "Ba–Rh": 3.32}, "neighbours": {"Ba": "1 Rh at 3.32 Å, 10 In (2 at 3.57, 4 at 3.63 and 4 at 3.72 Å) and 2 Mg at 3.90 Å", "Mg": "2 Rh at 2.60 Å (180° apart), 8 In (4 at 3.10 and 4 at 3.17 Å) and 2 Ba at 3.90 Å", "Rh": "2 Mg at 2.60 Å, 6 In (4 at 2.81 and 2 at 2.89 Å) and 1 Ba at 3.32 Å", "In1": "2 Rh at 2.89 Å, 4 In (2 at 3.10 and 2 at 3.25 Å), 4 Mg at 3.10 Å and 2 Ba at 3.57 Å [distorted cuboctahedron]", "In2": "2 Rh at 2.81 Å (102° apart), 3 In (1 at 3.10, 1 at 3.17 and 1 at 3.25 Å), 2 Mg at 3.17 Å and 4 Ba (2 at 3.63 and 2 at 3.72 Å)"}, "lowest_mixture_of_other_formulas": [{"formula": "BaIn2", "space_group": "Imma", "share_of_atoms": 0.5, "formation_energy_eV_per_atom": -0.655, "structure_is_from": "the Materials Project"}, {"formula": "MgRhIn", "space_group": "P4_2/mmc", "share_of_atoms": 0.5, "formation_energy_eV_per_atom": -0.513, "structure_is_from": "Alexandria"}], "energy_above_that_mixture_meV_per_atom": 42}, "structure": {"cell": {"a": 8.594, "b": 4.379, "c": 8.027}, "sites": [["Ba", "2e", 0.25, 0, 0.4048], ["Mg", "2a", 0, 0, 0], ["Rh", "2e", 0.25, 0, 0.8183], ["In", "2f", 0.25, 0.5, 0.0538], ["In", "4j", 0.0656, 0.5, 0.7224]], "relaxed_in": "r²SCAN", "before_relaxation": {"source": "a calculated one, made by putting other elements into a structure from the Materials Project or the Crystallography Open Database and relaxing it with the learned potential PET-OMat", "space_group": "Pmma", "cell": {"a": 8.814, "b": 4.331, "c": 8.078}, "sites": [["Ba", "2e", 0.25, 0, 0.3988], ["Mg", "2a", 0, 0, 0], ["Rh", "2e", 0.25, 0, 0.82], ["In", "2f", 0.25, 0.5, 0.0504], ["In", "4j", 0.0642, 0.5, 0.7131]]}}, "notes_on_the_results": {"notes": ["No moments survive from a start with parallel spins."]}, "run_times": {"relaxation_and_ground_state": ["The learned potential PET-MAD, first guess at the structure, which DFT may not use (12 atoms): 19 s on 4 vCPUs (AMD EPYC).", "r²SCAN single point, 3 runs (12 atoms): from 14 s (108 k-points, light settings) to 27 s (108 k-points, spin-polarised, light settings) on 4 vCPUs (AMD EPYC), summing to 60 s.", "r²SCAN single point (12 atoms, 300 k-points): 11 s on 16 vCPUs (AMD EPYC).", "r²SCAN relaxation, 2 runs (12 atoms, 6 steps): 15 s (144 k-points) and 27 s (300 k-points) on 16 vCPUs (AMD EPYC).", "r²SCAN single point with band energies (12 atoms, 160 k-points, bands at 156 k-points): 16 s on 16 vCPUs (AMD EPYC).", "Together these used 24 vCPU-minutes."]}}